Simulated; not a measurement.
{"formula": "Bi2InS4F", "space_group": "C2/m", "property": "Seebeck coefficient against doping and temperature", "of": {"carriers": "holes"}, "method": {"name": "Boltzmann equation at a constant relaxation time, on r²SCAN's bands with spin–orbit coupling", "program": "The DFT code and BoltzTraP2 26.3.1", "known_error": "In our only tests with gaps over 1 eV in r²SCAN, on three oxides and TiCoSb, whose gaps reach 2.2 eV, it fell short of all 14 measured coefficients, typically by a third."}, "notes": ["BoltzTraP2 interpolated the bands from 511 k-points that symmetry leaves distinct, and misses further points near the edges by about 2 meV.", "Each mass is that of one parabolic band with as many holes and the same conductivity or Seebeck coefficient.", "The values without an axis are for grains of all orientations side by side. In so low a symmetry the axes are the conductivity's principal ones, which are found anew at each doping and temperature.", "While one sign of carrier conducts, the coefficient depends on how the relaxation time changes with energy, and not on its length. The second set of values has scattering in proportion to the density of states, which in doped crystals missed measurements by more, nearly always falling short, and sometimes had the wrong sign.", "Doping only moves the Fermi level in the static crystal's bands, which is crude at 10²¹ per cm³. Phonon drag and polarons are left out, and whether the crystal can be so doped or so heated isn't calculated.", "The remaining notes are on the crystal's structure and ground state.", "Without spin–orbit coupling, the gap in r²SCAN of a compound of Pb, Bi or Po can be far wider than the real one, as it is in PbTe and Bi₂Te₃.", "With spin–orbit coupling a gap in r²SCAN is usually too narrow, so it needn't be nearer the real one than the gap without."], "caution": "Some of these results are doubtful; see the notes after them.", "values": {"net_doping_per_cm3": [1e+18, 1e+19, 1e+20, 1e+21], "seebeck_coefficient_microvolt_per_K": {"300 K": [655, 458, 270, 111], "600 K": [756, 558, 361, 175], "900 K": [806, 608, 410, 218]}, "seebeck_coefficient_with_scattering_by_density_of_states_microvolt_per_K": {"300 K": [528, 332, 159, 72], "600 K": [675, 477, 285, 129], "900 K": [747, 550, 354, 175]}, "seebeck_coefficient_by_axis_microvolt_per_K": {"best conducting": {"300 K": [633, 436, 250, 110], "600 K": [733, 535, 364, 176], "900 K": [811, 613, 415, 223]}, "second": {"300 K": [669, 472, 280, 94], "600 K": [760, 562, 339, 154], "900 K": [784, 586, 388, 198]}, "third": {"300 K": [714, 517, 330, 162], "600 K": [808, 610, 412, 214], "900 K": [841, 643, 444, 244]}}, "conductivity_over_relaxation_time_1e18_per_ohm_m_s": {"300 K": [0.022, 0.22, 2.1, 18], "600 K": [0.017, 0.17, 1.7, 16], "900 K": [0.015, 0.15, 1.5, 14]}, "conductivity_over_relaxation_time_by_axis_1e18_per_ohm_m_s": {"best conducting": {"300 K": [0.033, 0.33, 3.1, 23], "600 K": [0.022, 0.22, 2.2, 20], "900 K": [0.02, 0.2, 2.0, 19]}, "second": {"300 K": [0.026, 0.26, 2.6, 22], "600 K": [0.022, 0.22, 2.2, 18], "900 K": [0.018, 0.18, 1.7, 16]}, "third": {"300 K": [0.0063, 0.063, 0.63, 7.9], "600 K": [0.008, 0.08, 0.81, 8.8], "900 K": [0.0087, 0.087, 0.87, 9.0]}}, "undoped_seebeck_coefficient_microvolt_per_K": {"900 K": -167}, "undoped_seebeck_coefficient_with_scattering_by_density_of_states_microvolt_per_K": {"900 K": -747}, "undoped_seebeck_coefficient_by_axis_microvolt_per_K": {"best conducting": {"900 K": -291}, "second": {"900 K": -96}, "third": {"900 K": 54}}, "undoped_conductivity_over_relaxation_time_1e18_per_ohm_m_s": {"900 K": 0.00025}, "undoped_conductivity_over_relaxation_time_by_axis_1e18_per_ohm_m_s": {"best conducting": {"900 K": 0.00037}, "second": {"900 K": 0.00026}, "third": {"900 K": 0.00012}}, "undoped_carriers_of_each_sign_per_cm3": {"900 K": 6600000000000000.0}, "fermi_level_below_the_valence_band_top_eV": {"300 K": [-0.12, -0.06, 0.0, 0.09], "600 K": [-0.32, -0.2, -0.08, 0.07], "900 K": [-0.53, -0.35, -0.17, 0.02]}, "conductivity_mass_in_electron_masses": {"300 K": [1.3, 1.3, 1.3, 1.6], "600 K": [1.6, 1.6, 1.6, 1.8], "900 K": [1.8, 1.8, 1.9, 1.9]}, "seebeck_mass_in_electron_masses": {"300 K": [3.5, 3.5, 3.7, 4.1], "600 K": [3.8, 3.8, 3.8, 3.8], "900 K": [3.8, 3.8, 3.8, 3.7]}, "highest_power_factor_over_relaxation_time_1e10_W_per_m_K2_s": {"300 K": 23, "600 K": 48, "900 K": 69}, "doping_at_that_power_factor_per_cm3": {"300 K": 6e+20, "600 K": 1e+21, "900 K": 1e+21}, "seebeck_coefficient_at_that_power_factor_microvolt_per_K": {"300 K": 143, "600 K": 175, "900 K": 218}, "gap_of_these_bands_eV": 1.75}, "structure": {"cell": {"a": 12.732, "b": 3.824, "c": 9.488, "beta": 125.86}, "sites": [["Bi", "4i", 0.1731, 0, 0.7301], ["In", "2a", 0, 0, 0], ["S", "4i", 0.2016, 0, 0.3123], ["S", "4i", 0.3849, 0, 0.0607], ["F", "2d", 0, 0.5, 0.5]], "relaxed_in": "r²SCAN", "starting_structure": "a calculated one from the Open Quantum Materials Database"}, "ground_state": {"method": "r²SCAN", "program": "dft", "energy_above_hull_meV_per_atom": 65, "magnetic_order": "none"}, "notes_on_the_results": {"notes": ["The bands have a gap of 1.75 eV, against a gap of 2.01 eV without spin–orbit coupling.", "Within 0.3 eV of their top, the valence bands have maxima at the zone-boundary point k = (0, 0, 0.5) (one valley), at Γ (one valley, 0.07 eV lower), at a point near k = (0, 0.31, 0.5) (2 valleys, 0.09 eV lower), at a point near k = (0, 0.26, 0.5) (2 valleys, 0.20 eV lower) and further off at other points. Here k is in the reciprocal axes of the conventional cell. Valleys with a barrier of under 15 meV between them count as one.", "The undoped values hang on the gap, and the coefficient above all on the assumption that electrons and holes have the same relaxation time. At 900 K they hold only for a perfect crystal, since a real one's defects can outnumber so few carriers. At 900 K the coefficient can be tens of μV/K off, since the sums count no state over 18 kT from the Fermi level. At 300 and 600 K the gap is too wide for the sums to give them.", "The highest power factor is sought among the dopings of 10¹⁷ to 10²¹ per cm³ that give the coefficient the carriers' own sign, and leave the Fermi level within 0.5 eV of the gap. At 600 and 900 K it is still rising at one of those limits.", "The remaining notes are on the crystal's structure and ground state.", "The crystal's relaxation moved far from the starting structure."]}, "run_times": {"this_property": ["r²SCAN+SOC single point with band energies, 3 runs (8 atoms, 48 k-points): from 10 s (bands at 194 k-points) to 12 s (bands at 291 k-points) on 16 vCPUs, summing to 34 s.", "BoltzTraP2, band interpolation and Boltzmann transport (8 atoms, 8 bands, 511 irreducible k-points): 3 s on 4 vCPUs (AMD EPYC).", "BoltzTraP2, band interpolation and search for valleys (8 atoms, 8 bands, 511 irreducible k-points): 3 s on 4 vCPUs (AMD EPYC).", "Together these used 9.5 vCPU-minutes."]}}